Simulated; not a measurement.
{"formula": "NbV3Mn4", "space_group": "Pmmm", "property": "electric field gradients and quadrupole couplings", "method": {"name": "r²SCAN", "program": "dft", "known_error": "In our tests on 74 crystals, none a known magnet or with a U, 83 quadrupole couplings lay typically 10% from the measured ones, but small ones can be far off, and in four salts with nearly degenerate d orbitals Fe's Mössbauer splittings were mostly 1.6 to 3 times too large."}, "notes": ["The gradients are for atoms at rest. Vzz is the tensor's principal value of largest size. A coupling is the size of eQVzz/h, for the isotope's tabulated quadrupole moment Q (Stone, IAEA, INDC(NDS)-0833, 2021). A site's number counts its element's sites in the structure's order.", "The gradients are those of the magnetic state, whose order, uneven filling of the orbitals or slight distortion can give a site a gradient or an asymmetry that the structure's symmetry forbids. Where it makes a site's atoms differ, the largest is given. An NQR line leaves out the hyperfine field of that order, which would split it.", "The remaining notes are on the crystal's structure and ground state.", "r²SCAN can give a metal moments that are too large, or that the real one lacks, and can choose the wrong order.", "r²SCAN's large moments on V made several metals' volumes over 5% too large in our tests."], "caution": "Some of these results are doubtful; see the notes after them.", "values": {"sites": {"Nb": {"Vzz_1e21_V_per_m2": 1.12, "asymmetry": 0.22, "Vzz_axis": "along a", "isotope": "93Nb", "quadrupole_coupling_size_MHz": 8.7, "highest_NQR_line_MHz": 1.44}, "V1": {"Vzz_1e21_V_per_m2": -0.02}, "V2": {"Vzz_1e21_V_per_m2": 0.41, "asymmetry": 0.22, "isotope": "51V", "quadrupole_coupling_size_MHz": 0.518, "highest_NQR_line_MHz": 0.11}, "Mn1": {"Vzz_1e21_V_per_m2": -0.54, "asymmetry": 0.11, "isotope": "55Mn", "quadrupole_coupling_size_MHz": 4.29, "highest_NQR_line_MHz": 1.28}, "Mn2": {"Vzz_1e21_V_per_m2": -0.34, "asymmetry": 0.11, "isotope": "55Mn", "quadrupole_coupling_size_MHz": 2.75, "highest_NQR_line_MHz": 0.822}, "Mn3": {"Vzz_1e21_V_per_m2": -0.23, "asymmetry": 0.38, "isotope": "55Mn", "quadrupole_coupling_size_MHz": 1.8, "highest_NQR_line_MHz": 0.526}}}, "structure": {"cell": {"a": 3.013, "b": 4.271, "c": 8.6}, "sites": [["Nb", "1a", 0, 0, 0], ["V", "1c", 0, 0, 0.5], ["V", "2r", 0, 0.5, 0.2531], ["Mn", "1f", 0.5, 0.5, 0], ["Mn", "1h", 0.5, 0.5, 0.5], ["Mn", "2s", 0.5, 0, 0.2589]], "relaxed_in": "r²SCAN", "starting_structure": "a calculated one from the Alexandria database"}, "ground_state": {"method": "r²SCAN", "program": "dft", "energy_above_hull_meV_per_atom": 47, "magnetic_order": "ferrimagnetic"}, "notes_on_the_results": {"notes": ["At Nb, a coarser mesh of k-points changes the gradient by 7%.", "By Löwdin's projections, Nb's d orbitals hold 4.51 electrons, and dxy + dx²−y² − (dxz + dyz)/2 − dz² is −0.03, with z along the axis of Vzz. These counts move charge from anions to cations, so they compare only between sites with like neighbours, and to about 0.03 electron. A positive imbalance makes Vzz more positive, but uneven p orbitals, which aren't counted, often outweigh it.", "At V1, V2, Mn1, Mn2 and Mn3, a coarser mesh of k-points may change the gradient by up to a quarter, or by 0.04 × 10²¹ V/m² where it is small.", "At V1 the asymmetry comes out as 0.59, and 51V's coupling and highest NQR line as 0.022 and 0.005 MHz. Only Vzz is given as a value, and it shows only that the gradient is near zero, since in a metal so small a one may be mostly the k-mesh's noise."]}, "run_times": {"this_property": ["r²SCAN single point with electric field gradients, 2 runs (8 atoms, spin-polarised): 66 s (1,650 k-points) and 1.7 min (3,528 k-points) on 16 vCPUs (AMD EPYC).", "r²SCAN single point (8 atoms, 800 k-points, spin-polarised): 35 s on 16 vCPUs (AMD EPYC).", "Together these used 55 vCPU-minutes."]}}